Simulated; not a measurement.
{"formula": "Sr6Bi3O2", "space_group": "I4/mmm", "property": "surface energy and work function", "of": {"face": "(0 0 1)", "termination": "Sr, with Bi at 0.42 Å beneath it as cut"}, "method": {"name": "r²SCAN+rVV10 on a slab", "program": "dft", "known_error": "In our r²SCAN tests, work functions were 0.2 eV too low on average and up to 0.7 (37 faces of 16 crystals), and five elements' mean surface energies within 21% of measurement; compounds' are untested."}, "notes": ["The surface stress is rough: in our test on one face of a metal, it went from 0.8 to 1.9 N/m with the mesh and the thickness.", "The cut breaks 8.0 Sr–Bi (3.47 Å) bonds per nm², for the two new faces together.", "The slab is bare and stoichiometric. A learned potential (PET-OMat) chose its cut and starting positions, from which r²SCAN+rVV10 relaxed it. A reconstruction may have been missed, and no other thickness was tried.", "The values leave out spin–orbit coupling."], "values": {"surface_energy_J_per_m2": 0.42, "work_function_eV": 3.7, "tensile_surface_stress_averaged_over_directions_N_per_m": 0.4, "outer_atoms_move_out_from_slab_middle_A": {"Sr": -0.06}}, "structure": {"cell": {"a": 5.002, "c": 26.972}, "sites": [["Sr", "4e", 0, 0, 0.3065], ["Sr", "8g", 0, 0.5, 0.0858], ["Bi", "2a", 0, 0, 0], ["Bi", "4e", 0, 0, 0.1779], ["O", "4e", 0, 0, 0.3964]], "relaxed_in": "r²SCAN+rVV10", "starting_structure": "a calculated one from the Alexandria database", "slab": {"atoms": 11, "thickness_A": 13.5, "surface_cell": {"a": 5.0, "b": 5.0, "gamma": 90.0}}}, "ground_state": {"method": "r²SCAN+rVV10", "program": "dft", "energy_above_hull_meV_per_atom": 71, "magnetic_order": "none"}, "notes_on_the_results": {"notes": ["The remaining notes are on the crystal's structure and ground state.", "Spin–orbit coupling takes the ground state's density of states at the Fermi level from 0.47 to 0.33 per eV per atom."]}, "run_times": {"this_property": ["The learned potential PET-OMat, first guess at the structure, which DFT may not use (11 atoms): 10 s on 4 vCPUs (AMD EPYC).", "The learned potential PET-OMat, screening and relaxations of candidate slabs, 3 runs (at most 112 atoms): from 47 s (1 face) to 4.0 min (13 faces) on 16 vCPUs (AMD EPYC), summing to 5.8 min.", "r²SCAN+rVV10 relaxation in a fixed cell, 3 runs (cell with vacuum): from 12 s (11 atoms, 64 k-points, 4 steps) to 1.9 min (33 atoms, 24 k-points, 5 steps) on 16 vCPUs (AMD EPYC), summing to 3.5 min.", "r²SCAN+rVV10 single point (11 atoms, 121 k-points, cell with vacuum): 25 s on 4 vCPUs (AMD EPYC).", "r²SCAN+rVV10 single point, 5 runs: from 26 s (11 atoms, 605 k-points) to 77 s (33 atoms, 44 k-points, cell with vacuum) on 16 vCPUs (AMD EPYC), summing to 4.3 min.", "Together these used 3.7 vCPU-hours.", "These runs were for 3 cuts of its faces together."]}}